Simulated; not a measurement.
{"formula": "Ga2TeSe4", "space_group": "I4/m", "property": "point defect", "of": {"defect": "I on Se's site"}, "method": {"name": "HSE06 supercell at one k-point, with the atoms held where r²SCAN+rVV10 left them after a search in PBEsol, and corrected for its size", "program": "VASP 6.6.1, with our DFT code for the band gap and the permittivities, and pydefect 0.10.1 for the correction"}, "notes": ["Charges from +1 to −1 were calculated, in a supercell of 56 atoms whose images lie 12.4 Å apart. There, at one mean-value k-point, away from Γ, VASP relaxed eleven defect structures with PBEsol, and then, with r²SCAN+rVV10, the best at each charge that the defect held. A relaxation stops, often at its first step in the second functional, once it is predicted to gain under 4 meV more in the first or 8 meV in the second, and that gain is counted. One that runs out of steps may have up to 50 meV left. The size correction (after Kumagai and Oba) uses a static permittivity of 10 to 23 by axis.", "VASP then ran HSE06 on three of the defect's structures and on the perfect cell, with the atoms held. Those are the states that were stable in r²SCAN or might become so, and the hybrid hasn't tested any other charge. The valence-band top is the perfect cell's highest level, moved by r²SCAN's step from its k-point to the true top, and the gap of 2.2 eV is HSE06's by our DFT code. These values leave out spin–orbit coupling, which hardly changes the ground state's gap.", "Only the nearest neighbours are listed, so longer bonds may be left out.", "The remaining notes are on the crystal's structure and ground state.", "The gap in r²SCAN+rVV10 is typically 20 to 30% too narrow, by our tests."], "values": {"host_band_gap_eV": 2.2, "stable_charges": [1, 0], "further_charges_may_be_stable": true, "transition_levels": [{"charges": "+1/0", "above_valence_band_eV": 1.85, "below_conduction_band_eV": 0.35}]}, "structure": {"cell": {"a": 7.509, "c": 6.402}, "sites": [["Ga", "4d", 0, 0.5, 0.25], ["Te", "2a", 0, 0, 0], ["Se", "8h", 0.1769, 0.3329, 0]], "relaxed_in": "r²SCAN+rVV10", "starting_structure": "a calculated one, made by putting other elements into a structure from the Materials Project or the Crystallography Open Database and relaxing it with the learned potential PET-OMat"}, "ground_state": {"method": "r²SCAN+rVV10", "program": "our DFT code", "energy_above_hull_meV_per_atom": 0, "magnetic_order": "none"}, "notes_on_the_results": {"notes": ["As the Fermi level rises through the gap, the defect's charge goes from +1 to 0. (+1/0) lies 1.85 eV above the valence-band top and 0.35 eV below the conduction-band bottom. No negative state was found to be stable in the gap (but no starting structure put a second electron into the first one's distortion).", "Counting from the valence-band top, the study from r²SCAN+rVV10's energies, in the same gap, has (+1/0) at 1.58 eV. That study's energy at a charge of 0 isn't plain r²SCAN's, whose self-interaction tends to spread a carrier. The trapped electron's energy is taken from its orbital, as calculated in the same structure without that carrier.", "At a charge of +1, it has 2 Ga at 2.70 Å and 1 Te at 3.24 Å, where Se had 2 Ga at 2.43 Å and 1 Te at 2.83 Å. At a charge of 0, with one unpaired electron and 82% of the atoms' spin on one Te and one Se, it has 2 Ga at 2.67 Å, where Se had 2 Ga at 2.43 Å and 1 Te at 2.83 Å (of which 1 Te is now 3.40 Å away), and lies 0.5 Å off the site.", "With self-interaction taken out, the study in r²SCAN traps an electron 0.62 eV from the conduction-band bottom, at a charge of 0. Methods can differ by half an eV or more on such a carrier, even on one structure.", "At a charge of −1 the extra electrons spread widely from each of the search's usual starting structures that settled in PBEsol, whose conduction band lies too low. So four distorted starting structures were relaxed again at a k-point where that band lies 0.31 eV higher. The lowest structure that kept those electrons localised was relaxed in r²SCAN+rVV10 at the usual k-point, and kept them there too."], "on_the_method": {"known_error": "Twenty donors' levels were 0.13 eV from measured ones on average, but the eight deeper than 0.1 eV were 0.3 off and the worst 1.2."}}, "run_times": {"this_property": ["Our DFT code, r²SCAN single point, 2 runs (7 atoms): 6 s (45 k-points) and 11 s (6×6×6 k-mesh) on 4 vCPUs (AMD EPYC).", "Our DFT code, r²SCAN single point with band energies, 3 runs (7 atoms, 45 k-points): from 6 s to 9 s (both of those: bands at 45 k-points) on 4 vCPUs (AMD EPYC), summing to 24 s.", "Our DFT code, HSE06 single point with band energies (7 atoms, 45 k-points, bands at 8 k-points): 3.1 min on 16 vCPUs (Intel Xeon).", "Our DFT code, r²SCAN single point with band energies (7 atoms, 108 k-points, bands at 4 k-points): 7 s on 4 vCPUs (Intel Xeon).", "Our DFT code, r²SCAN DFPT Γ-point phonons, permittivity and Born charges with their ground state (7 atoms, 96 k-points, further k-points of its own for the field's response): 39 s on 16 vCPUs (Intel Xeon).", "pydefect, finite-size charge corrections, 25 runs: 2 to 6 s each on 4 vCPUs (AMD EPYC), summing to 78 s.", "Its runs, timed or not, include those on the perfect crystal, and the semilocal search for the defect's structures."]}}